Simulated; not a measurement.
{"material": "amorphous Ge₀.₉Ti₀.₁O₂ on GaN", "family": "amorphous insulators on GaN and silicon carbide", "design": {"channel": "GaN", "host": "Ge", "guest": "Ti", "share": 0.1, "nitrogen": 0}, "what": "one periodic stack of amorphous Ge₀.₉Ti₀.₁O₂ and GaN(0001), with two interfaces", "formula": "Ga120Ti4Ge36H18N120O89", "method": "Quenched from the melt with the learned potential PET-MAD, and partly relaxed in r²SCAN with the channel's inner planes held. The barriers use this stack's line-up, HSE06 edges for the channel, and dielectric-dependent PBE0 edges for the vibrating glass. The channel is two mirrored halves, whose backs are capped with hydrogen and face each other across a gap.", "check_against_measurements": {"summary": "Barriers for holes were compared with 18 photoemission values from three groups, mostly of simple oxides on GaN. A change of insulator within one group's values was 0.63 eV off, against 1.03 eV for predicting no change, but among the metal oxides alone it was hardly better than predicting no change. Barriers for electrons failed the same check (1.6 eV off, no better than no change), and oxynitrides, the interface's own dipole and the other properties are unchecked.", "properties": {"barrier for holes": {"bar": "missed, with an error in a change of 0.63 eV, where 0.5 was allowed and predicting no change gives 1.03", "least_change_taken_as_resolved": "0.65 eV"}}, "failed": {"barrier for electrons": "an error in a change of 1.63 eV, against a bar of 0.50 and 1.60 for predicting no change"}}, "known_limit": "Against 12 measured cases on GaN and SiC, ten of this method's conduction edges were within about 0.8 eV, as often high as low. MgO's was about 3 eV too low, and that of an oxide of Al and Ti 1.5 eV too high. So a change in the barrier for electrons between insulators was no better than predicting none.", "caveats": ["By our own rule, a cell is partly crystallised if its cations' strongest Bragg peak is over half a perfect crystal's. Glassy ones have 0.15 to 0.4 of it, and some lie between.", "The hybrid's gaps of these glasses can miss those of real films by about 2 eV either way. Silica's is 9.9 eV against a measured 8.9 (Afanas'ev and Stesmans, 2000), and MgO's barriers on GaN are 2.3 eV for holes and 0.1 for electrons, against a measured 1.2 and 2.8 (Supardan and colleagues, 2019)."], "quench_ps": 13.8, "partly_crystallised": false, "strongest_bragg_peak_of_the_cations": 0.196, "barriers_ev": {"electrons": 0.478, "holes": 3.114}, "r2scan_gap_at_one_k_point_ev": 0.71, "largest_force_left_ev_angstrom": 0.158, "structure_from_learned_potential": {"lattice_angstrom": [[9.567, 5.524, 0.0], [-9.567, 5.524, 0.0], [0.0, 0.0, 49.292]], "sites_fractional": [["Ga", 0.0014, 0.5055, 0.5723], ["Ga", 0.1693, 0.8361, 0.5685], ["Ga", 0.9977, 0.0017, 0.57], ["Ga", 0.1668, 0.3431, 0.5698], ["Ga", 0.33, 0.6663, 0.569], ["Ga", 0.3317, 0.1692, 0.5678], ["Ga", 0.5047, 0.4974, 0.5681], ["Ga", 0.6596, 0.837, 0.5703], ["Ga", 0.5062, 0.9965, 0.5679], ["Ga", 0.6669, 0.3328, 0.5673], ["Ga", 0.8344, 0.6715, 0.5657], ["Ga", 0.8329, 0.1662, 0.5692], ["N", 0.1643, 0.6663, 0.5562], ["N", 0.3385, 0.0026, 0.5571], ["N", 0.1632, 0.1713, 0.5571], ["N", 0.3391, 0.5025, 0.5567], ["N", 0.4962, 0.8279, 0.5544], ["N", 0.501, 0.332, 0.5545], ["N", 0.6665, 0.6722, 0.5561], ["N", 0.8295, 0.9984, 0.5566], ["N", 0.6698, 0.1693, 0.5548], ["N", 0.8331, 0.5018, 0.5563], ["N", 0.0023, 0.8395, 0.5553], ["N", 0.9968, 0.3373, 0.5567], ["Ga", 0.1659, 0.6659, 0.5169], ["Ga", 0.3345, 0.0002, 0.5168], ["Ga", 0.1655, 0.1675, 0.517], ["Ga", 0.3343, 0.5006, 0.5168], ["Ga", 0.5, 0.8323, 0.5159], ["Ga", 0.5006, 0.3333, 0.5158], ["Ga", 0.6661, 0.668, 0.5165], ["Ga", 0.8323, 0.9994, 0.517], ["Ga", 0.6675, 0.1669, 0.516], ["Ga", 0.834, 0.4996, 0.5166], ["Ga", 0.0008, 0.835, 0.5161], ["Ga", 0.9992, 0.3343, 0.5172], ["N", 0.0, 0.5, 0.5035], ["N", 0.1667, 0.8333, 0.5035], ["N", 0.0, 0.0, 0.5035], ["N", 0.1667, 0.3333, 0.5035], ["N", 0.3333, 0.6667, 0.5035], ["N", 0.3333, 0.1667, 0.5035], ["N", 0.5, 0.5, 0.5035], ["N", 0.6667, 0.8333, 0.5035], ["N", 0.5, 0.0, 0.5035], ["N", 0.6667, 0.3333, 0.5035], ["N", 0.8333, 0.6667, 0.5035], ["N", 0.8333, 0.1667, 0.5035], ["Ga", 0.0, 0.5, 0.4638], ["Ga", 0.1667, 0.8333, 0.4638], ["Ga", 0.0, 0.0, 0.4638], ["Ga", 0.1667, 0.3333, 0.4638], ["Ga", 0.3333, 0.6667, 0.4638], ["Ga", 0.3333, 0.1667, 0.4638], ["Ga", 0.5, 0.5, 0.4638], ["Ga", 0.6667, 0.8333, 0.4638], ["Ga", 0.5, 0.0, 0.4638], ["Ga", 0.6667, 0.3333, 0.4638], ["Ga", 0.8333, 0.6667, 0.4638], ["Ga", 0.8333, 0.1667, 0.4638], ["N", 0.1667, 0.6667, 0.4508], ["N", 0.3333, 1.0, 0.4508], ["N", 0.1667, 0.1667, 0.4508], ["N", 0.3333, 0.5, 0.4508], ["N", 0.5, 0.8333, 0.4508], ["N", 0.5, 0.3333, 0.4508], ["N", 0.6667, 0.6667, 0.4508], ["N", 0.8333, 1.0, 0.4508], ["N", 0.6667, 0.1667, 0.4508], ["N", 0.8333, 0.5, 0.4508], ["N", 0.0, 0.8333, 0.4508], ["N", 1.0, 0.3333, 0.4508], ["Ga", 0.1667, 0.6667, 0.4111], ["Ga", 0.3333, 1.0, 0.4111], ["Ga", 0.1667, 0.1667, 0.4111], ["Ga", 0.3333, 0.5, 0.4111], ["Ga", 0.5, 0.8333, 0.4111], ["Ga", 0.5, 0.3333, 0.4111], ["Ga", 0.6667, 0.6667, 0.4111], ["Ga", 0.8333, 1.0, 0.4111], ["Ga", 0.6667, 0.1667, 0.4111], ["Ga", 0.8333, 0.5, 0.4111], ["Ga", 0.0, 0.8333, 0.4111], ["Ga", 1.0, 0.3333, 0.4111], ["N", 0.0, 0.5, 0.3982], ["N", 0.1667, 0.8333, 0.3982], ["N", 0.0, 0.0, 0.3982], ["N", 0.1667, 0.3333, 0.3982], ["N", 0.3333, 0.6667, 0.3982], ["N", 0.3333, 0.1667, 0.3982], ["N", 0.5, 0.5, 0.3982], ["N", 0.6667, 0.8333, 0.3982], ["N", 0.5, 0.0, 0.3982], ["N", 0.6667, 0.3333, 0.3982], ["N", 0.8333, 0.6667, 0.3982], ["N", 0.8333, 0.1667, 0.3982], ["Ga", 0.0, 0.5, 0.3585], ["Ga", 0.1667, 0.8333, 0.3585], ["Ga", 0.0, 0.0, 0.3585], ["Ga", 0.1667, 0.3333, 0.3585], ["Ga", 0.3333, 0.6667, 0.3585], ["Ga", 0.3333, 0.1667, 0.3585], ["Ga", 0.5, 0.5, 0.3585], ["Ga", 0.6667, 0.8333, 0.3585], ["Ga", 0.5, 0.0, 0.3585], ["Ga", 0.6667, 0.3333, 0.3585], ["Ga", 0.8333, 0.6667, 0.3585], ["Ga", 0.8333, 0.1667, 0.3585], ["N", 0.1667, 0.6667, 0.3455], ["N", 0.3333, 1.0, 0.3455], ["N", 0.1667, 0.1667, 0.3455], ["N", 0.3333, 0.5, 0.3455], ["N", 0.5, 0.8333, 0.3455], ["N", 0.5, 0.3333, 0.3455], ["N", 0.6667, 0.6667, 0.3455], ["N", 0.8333, 1.0, 0.3455], ["N", 0.6667, 0.1667, 0.3455], ["N", 0.8333, 0.5, 0.3455], ["N", 0.0, 0.8333, 0.3455], ["N", 1.0, 0.3333, 0.3455], ["H", 0.3333, 1.0, 0.3248], ["H", 0.1667, 0.1667, 0.3248], ["H", 0.3333, 0.5, 0.3248], ["H", 0.5, 0.8333, 0.3248], ["H", 0.6667, 0.6667, 0.3248], ["H", 0.6667, 0.1667, 0.3248], ["H", 0.8333, 0.5, 0.3248], ["H", 0.0, 0.8333, 0.3248], ["H", 1.0, 0.3333, 0.3248], ["Ga", 0.9982, 0.5024, 0.0003], ["Ga", 0.1735, 0.8388, 0.9979], ["Ga", 0.9991, 0.0014, 0.9998], ["Ga", 0.1703, 0.3365, 0.998], ["Ga", 0.3285, 0.6637, 0.998], ["Ga", 0.3336, 0.1649, 0.0027], ["Ga", 0.5012, 0.5036, 0.0007], ["Ga", 0.6667, 0.8352, 0.9996], ["Ga", 0.5075, 0.0033, 0.0001], ["Ga", 0.6697, 0.3372, 0.0003], ["Ga", 0.832, 0.6678, 0.0004], ["Ga", 0.8386, 0.1709, 0.9992], ["N", 0.1656, 0.6701, 0.0123], ["N", 0.3392, 0.0013, 0.0135], ["N", 0.1675, 0.1689, 0.0127], ["N", 0.334, 0.502, 0.013], ["N", 0.4968, 0.8302, 0.0122], ["N", 0.5011, 0.3342, 0.0134], ["N", 0.6668, 0.6688, 0.0136], ["N", 0.8334, 0.0014, 0.013], ["N", 0.6731, 0.1732, 0.0131], ["N", 0.8319, 0.5015, 0.0141], ["N", 0.0035, 0.835, 0.012], ["N", 0.0054, 0.3385, 0.0127], ["Ga", 0.1668, 0.6674, 0.0519], ["Ga", 0.334, 0.9992, 0.0528], ["Ga", 0.1663, 0.1676, 0.0524], ["Ga", 0.333, 0.5003, 0.0522], ["Ga", 0.4992, 0.832, 0.0519], ["Ga", 0.5009, 0.334, 0.0528], ["Ga", 0.6668, 0.667, 0.0526], ["Ga", 0.8332, 0.0001, 0.0523], ["Ga", 0.6681, 0.1679, 0.0524], ["Ga", 0.8332, 0.5, 0.0529], ["Ga", 0.001, 0.8334, 0.0519], ["Ga", 0.0011, 0.3341, 0.0521], ["N", 0.0, 0.5, 0.0657], ["N", 0.1667, 0.8333, 0.0657], ["N", 0.0, 0.0, 0.0657], ["N", 0.1667, 0.3333, 0.0657], ["N", 0.3333, 0.6667, 0.0657], ["N", 0.3333, 0.1667, 0.0657], ["N", 0.5, 0.5, 0.0657], ["N", 0.6667, 0.8333, 0.0657], ["N", 0.5, 0.0, 0.0657], ["N", 0.6667, 0.3333, 0.0657], ["N", 0.8333, 0.6667, 0.0657], ["N", 0.8333, 0.1667, 0.0657], ["Ga", 0.0, 0.5, 0.1054], ["Ga", 0.1667, 0.8333, 0.1054], ["Ga", 0.0, 0.0, 0.1054], ["Ga", 0.1667, 0.3333, 0.1054], ["Ga", 0.3333, 0.6667, 0.1054], ["Ga", 0.3333, 0.1667, 0.1054], ["Ga", 0.5, 0.5, 0.1054], ["Ga", 0.6667, 0.8333, 0.1054], ["Ga", 0.5, 0.0, 0.1054], ["Ga", 0.6667, 0.3333, 0.1054], ["Ga", 0.8333, 0.6667, 0.1054], ["Ga", 0.8333, 0.1667, 0.1054], ["N", 0.1667, 0.6667, 0.1184], ["N", 0.3333, 1.0, 0.1184], ["N", 0.1667, 0.1667, 0.1184], ["N", 0.3333, 0.5, 0.1184], ["N", 0.5, 0.8333, 0.1184], ["N", 0.5, 0.3333, 0.1184], ["N", 0.6667, 0.6667, 0.1184], ["N", 0.8333, 1.0, 0.1184], ["N", 0.6667, 0.1667, 0.1184], ["N", 0.8333, 0.5, 0.1184], ["N", 0.0, 0.8333, 0.1184], ["N", 1.0, 0.3333, 0.1184], ["Ga", 0.1667, 0.6667, 0.1581], ["Ga", 0.3333, 1.0, 0.1581], ["Ga", 0.1667, 0.1667, 0.1581], ["Ga", 0.3333, 0.5, 0.1581], ["Ga", 0.5, 0.8333, 0.1581], ["Ga", 0.5, 0.3333, 0.1581], ["Ga", 0.6667, 0.6667, 0.1581], ["Ga", 0.8333, 1.0, 0.1581], ["Ga", 0.6667, 0.1667, 0.1581], ["Ga", 0.8333, 0.5, 0.1581], ["Ga", 0.0, 0.8333, 0.1581], ["Ga", 1.0, 0.3333, 0.1581], ["N", 0.0, 0.5, 0.1711], ["N", 0.1667, 0.8333, 0.1711], ["N", 0.0, 0.0, 0.1711], ["N", 0.1667, 0.3333, 0.1711], ["N", 0.3333, 0.6667, 0.1711], ["N", 0.3333, 0.1667, 0.1711], ["N", 0.5, 0.5, 0.1711], ["N", 0.6667, 0.8333, 0.1711], ["N", 0.5, 0.0, 0.1711], ["N", 0.6667, 0.3333, 0.1711], ["N", 0.8333, 0.6667, 0.1711], ["N", 0.8333, 0.1667, 0.1711], ["Ga", 0.0, 0.5, 0.2108], ["Ga", 0.1667, 0.8333, 0.2108], ["Ga", 0.0, 0.0, 0.2108], ["Ga", 0.1667, 0.3333, 0.2108], ["Ga", 0.3333, 0.6667, 0.2108], ["Ga", 0.3333, 0.1667, 0.2108], ["Ga", 0.5, 0.5, 0.2108], ["Ga", 0.6667, 0.8333, 0.2108], ["Ga", 0.5, 0.0, 0.2108], ["Ga", 0.6667, 0.3333, 0.2108], ["Ga", 0.8333, 0.6667, 0.2108], ["Ga", 0.8333, 0.1667, 0.2108], ["N", 0.1667, 0.6667, 0.2237], ["N", 0.3333, 1.0, 0.2237], ["N", 0.1667, 0.1667, 0.2237], ["N", 0.3333, 0.5, 0.2237], ["N", 0.5, 0.8333, 0.2237], ["N", 0.5, 0.3333, 0.2237], ["N", 0.6667, 0.6667, 0.2237], ["N", 0.8333, 1.0, 0.2237], ["N", 0.6667, 0.1667, 0.2237], ["N", 0.8333, 0.5, 0.2237], ["N", 0.0, 0.8333, 0.2237], ["N", 1.0, 0.3333, 0.2237], ["H", 0.3333, 1.0, 0.2444], ["H", 0.1667, 0.1667, 0.2444], ["H", 0.3333, 0.5, 0.2444], ["H", 0.5, 0.8333, 0.2444], ["H", 0.6667, 0.6667, 0.2444], ["H", 0.6667, 0.1667, 0.2444], ["H", 0.8333, 0.5, 0.2444], ["H", 0.0, 0.8333, 0.2444], ["H", 1.0, 0.3333, 0.2444], ["Ge", 0.0193, 0.8062, 0.7734], ["O", 0.3441, 0.9604, 0.7412], ["O", 0.7082, 0.1852, 0.6536], ["Ge", 0.9316, 0.2491, 0.9328], ["O", 0.8387, 0.6938, 0.6044], ["O", 0.1266, 0.2435, 0.6385], ["O", 0.6108, 0.5498, 0.8254], ["O", 0.6523, 0.286, 0.605], ["O", 0.3162, 0.5201, 0.8084], ["Ti", 0.2719, 0.2438, 0.727], ["O", 0.4266, 0.2863, 0.9187], ["O", 0.3816, 0.2975, 0.8138], ["Ge", 0.0281, 0.607, 0.7998], ["Ge", 0.0204, 0.2202, 0.7884], ["Ge", 0.4811, 0.9086, 0.6849], ["Ge", 0.726, 0.9447, 0.8068], ["O", 0.188, 0.0191, 0.918], ["O", 0.4705, 0.0644, 0.6249], ["O", 0.5938, 0.8235, 0.7856], ["Ge", 0.6551, 0.6902, 0.8487], ["Ge", 0.7526, 0.71, 0.7294], ["O", 0.6549, 0.3491, 0.9609], ["Ge", 0.4888, 0.2256, 0.6848], ["O", 0.5077, 0.6937, 0.8621], ["O", 0.9643, 0.2807, 0.7607], ["O", 0.417, 0.0366, 0.7958], ["O", 0.1797, 0.3236, 0.7113], ["O", 0.6714, 0.0617, 0.818], ["O", 0.1176, 0.5318, 0.7178], ["O", 0.2912, 0.6386, 0.9616], ["O", 0.6975, 0.6368, 0.6547], ["O", 0.8727, 0.7784, 0.7559], ["O", 0.9823, 0.5499, 0.608], ["Ge", 0.3067, 0.0123, 0.9405], ["O", 0.0253, 0.0046, 0.9633], ["O", 0.3458, 0.7349, 0.6037], ["O", 0.1463, 0.981, 0.7734], ["O", 0.6313, 0.9295, 0.9153], ["O", 0.3924, 0.0296, 0.686], ["Ge", 0.6589, 0.1287, 0.6201], ["O", 0.6172, 0.7444, 0.7338], ["O", 0.9318, 0.659, 0.9164], ["O", 0.9068, 0.2636, 0.6974], ["O", 0.8823, 0.1684, 0.964], ["O", 0.8586, 0.8637, 0.9156], ["O", 0.1764, 0.0657, 0.7136], ["O", 0.3804, 0.554, 0.6402], ["Ge", 0.5035, 0.6901, 0.7623], ["O", 0.7504, 0.851, 0.8319], ["Ge", 0.6118, 0.0599, 0.9325], ["Ge", 0.5431, 0.3701, 0.832], ["O", 0.8439, 0.5249, 0.6842], ["Ge", 0.221, 0.4906, 0.9415], ["O", 0.218, 0.4794, 0.8643], ["O", 0.638, 0.266, 0.7031], ["O", 0.8472, 0.7859, 0.6993], ["O", 0.1432, 0.8498, 0.6046], ["O", 0.4845, 0.4761, 0.9637], ["Ge", 0.0849, 0.3926, 0.6968], ["O", 0.3394, 0.2124, 0.6037], ["O", 0.7847, 0.6835, 0.8677], ["O", 0.6186, 0.9916, 0.5967], ["Ti", 0.2244, 0.6994, 0.7317], ["Ge", 0.1998, 0.4267, 0.6358], ["O", 0.8138, 0.6373, 0.9639], ["O", 0.6339, 0.3107, 0.8117], ["Ge", 0.3293, 0.0581, 0.7689], ["O", 0.5087, 0.3044, 0.6534], ["O", 0.3458, 0.5543, 0.9147], ["O", 0.6262, 0.6608, 0.9128], ["Ge", 0.0041, 0.7081, 0.6191], ["Ti", 0.0284, 0.0183, 0.9285], ["Ge", 0.4926, 0.3358, 0.9516], ["Ge", 0.6846, 0.8205, 0.9298], ["O", 0.3789, 0.2204, 0.7548], ["O", 0.5736, 0.0161, 0.9659], ["O", 0.9963, 0.1525, 0.9154], ["O", 0.6494, 0.008, 0.6976], ["O", 0.4546, 0.0496, 0.9206], ["O", 0.963, 0.0014, 0.6065], ["O", 0.7625, 0.2169, 0.9211], ["Ge", 0.8502, 0.6789, 0.6738], ["O", 0.9538, 0.4901, 0.9641], ["O", 0.3586, 0.7729, 0.7028], ["O", 0.0993, 0.6964, 0.7663], ["O", 0.6887, 0.818, 0.9639], ["O", 0.0587, 0.421, 0.9236], ["O", 0.1215, 0.4616, 0.6635], ["Ge", 0.7513, 0.4382, 0.7134], ["O", 0.5548, 0.2911, 0.8623], ["O", 0.858, 0.1912, 0.6085], ["O", 0.1639, 0.4355, 0.6015], ["O", 0.6976, 0.4721, 0.9076], ["Ge", 0.4514, 0.7275, 0.6281], ["O", 0.1874, 0.3431, 0.9607], ["Ge", 0.792, 0.6733, 0.9033], ["O", 0.134, 0.6049, 0.8249], ["Ge", 0.3809, 0.5483, 0.8812], ["O", 0.6746, 0.1892, 0.7679], ["O", 0.6691, 0.5281, 0.7249], ["O", 0.5584, 0.4809, 0.6036], ["Ge", 0.2451, 0.9552, 0.7123], ["O", 0.0442, 0.3057, 0.8196], ["O", 0.8948, 0.4392, 0.794], ["Ge", 0.6713, 0.6329, 0.6204], ["Ge", 0.4774, 0.2257, 0.6218], ["O", 0.5066, 0.8605, 0.6523], ["O", 0.4481, 0.438, 0.8728], ["O", 0.8574, 0.0462, 0.6568], ["Ge", 0.3469, 0.3988, 0.7915], ["O", 0.4047, 0.2999, 0.7014], ["O", 0.9708, 0.7273, 0.8056], ["O", 0.9952, 0.7558, 0.6524], ["O", 0.228, 0.8708, 0.9619], ["Ge", 0.5368, 0.3707, 0.8918], ["Ge", 0.9566, 0.1227, 0.6273], ["Ge", 0.8416, 0.3334, 0.7652], ["O", 0.189, 0.272, 0.7742], ["Ge", 0.1766, 0.4728, 0.8307], ["O", 0.1248, 0.7822, 0.7118], ["Ge", 0.5977, 0.1473, 0.8008], ["Ge", 0.7883, 0.1283, 0.6772], ["O", 0.3483, 0.6854, 0.7542], ["Ti", 0.8412, 0.5228, 0.9437], ["O", 0.8941, 0.0427, 0.7912], ["O", 0.4649, 0.5133, 0.7668], ["O", 0.8607, 0.4418, 0.7383], ["O", 0.6118, 0.7527, 0.6102], ["O", 0.3657, 0.1645, 0.9644]]}, "structure_after_r2scan": {"lattice_angstrom": [[9.567, 5.524, 0.0], [-9.567, 5.524, 0.0], [0.0, 0.0, 49.292]], "sites_fractional": [["Ga", 0.0013, 0.5041, 0.572], ["Ga", 0.1703, 0.8358, 0.5687], ["Ga", 0.9985, 0.0003, 0.57], ["Ga", 0.1678, 0.3415, 0.5699], ["Ga", 0.3307, 0.6661, 0.5688], ["Ga", 0.3318, 0.1681, 0.5681], ["Ga", 0.5049, 0.4962, 0.5683], ["Ga", 0.6603, 0.8361, 0.5702], ["Ga", 0.5073, 0.9957, 0.5678], ["Ga", 0.6665, 0.331, 0.5677], ["Ga", 0.8351, 0.6704, 0.5658], ["Ga", 0.8354, 0.1665, 0.5694], ["N", 0.1649, 0.6659, 0.5562], ["N", 0.3396, 0.0021, 0.5572], ["N", 0.1639, 0.1701, 0.5572], ["N", 0.3393, 0.5018, 0.5569], ["N", 0.4971, 0.8271, 0.5544], ["N", 0.5011, 0.3308, 0.5548], ["N", 0.667, 0.6711, 0.5564], ["N", 0.8302, 0.9978, 0.5568], ["N", 0.6714, 0.1685, 0.5551], ["N", 0.8325, 0.5002, 0.5565], ["N", 0.0029, 0.8383, 0.5555], ["N", 0.9987, 0.3371, 0.5568], ["Ga", 0.1659, 0.666, 0.5167], ["Ga", 0.3345, 0.0002, 0.5167], ["Ga", 0.1657, 0.1675, 0.5169], ["Ga", 0.3342, 0.5005, 0.5168], ["Ga", 0.4999, 0.8322, 0.5158], ["Ga", 0.5005, 0.3331, 0.5158], ["Ga", 0.6662, 0.6678, 0.5164], ["Ga", 0.8324, 0.9994, 0.5169], ["Ga", 0.6678, 0.167, 0.516], ["Ga", 0.8338, 0.4993, 0.5166], ["Ga", 0.0009, 0.835, 0.5161], ["Ga", 0.9995, 0.3343, 0.517], ["N", 0.0, 0.5, 0.5035], ["N", 0.1667, 0.8333, 0.5035], ["N", 0.0, 0.0, 0.5035], ["N", 0.1667, 0.3333, 0.5035], ["N", 0.3333, 0.6667, 0.5035], ["N", 0.3333, 0.1667, 0.5035], ["N", 0.5, 0.5, 0.5035], ["N", 0.6667, 0.8333, 0.5035], ["N", 0.5, 0.0, 0.5035], ["N", 0.6667, 0.3333, 0.5035], ["N", 0.8333, 0.6667, 0.5035], ["N", 0.8333, 0.1667, 0.5035], ["Ga", 0.0, 0.5, 0.4638], ["Ga", 0.1667, 0.8333, 0.4638], ["Ga", 0.0, 0.0, 0.4638], ["Ga", 0.1667, 0.3333, 0.4638], ["Ga", 0.3333, 0.6667, 0.4638], ["Ga", 0.3333, 0.1667, 0.4638], ["Ga", 0.5, 0.5, 0.4638], ["Ga", 0.6667, 0.8333, 0.4638], ["Ga", 0.5, 0.0, 0.4638], ["Ga", 0.6667, 0.3333, 0.4638], ["Ga", 0.8333, 0.6667, 0.4638], ["Ga", 0.8333, 0.1667, 0.4638], ["N", 0.1667, 0.6667, 0.4508], ["N", 0.3333, 1.0, 0.4508], ["N", 0.1667, 0.1667, 0.4508], ["N", 0.3333, 0.5, 0.4508], ["N", 0.5, 0.8333, 0.4508], ["N", 0.5, 0.3333, 0.4508], ["N", 0.6667, 0.6667, 0.4508], ["N", 0.8333, 1.0, 0.4508], ["N", 0.6667, 0.1667, 0.4508], ["N", 0.8333, 0.5, 0.4508], ["N", 0.0, 0.8333, 0.4508], ["N", 1.0, 0.3333, 0.4508], ["Ga", 0.1667, 0.6667, 0.4111], ["Ga", 0.3333, 1.0, 0.4111], ["Ga", 0.1667, 0.1667, 0.4111], ["Ga", 0.3333, 0.5, 0.4111], ["Ga", 0.5, 0.8333, 0.4111], ["Ga", 0.5, 0.3333, 0.4111], ["Ga", 0.6667, 0.6667, 0.4111], ["Ga", 0.8333, 1.0, 0.4111], ["Ga", 0.6667, 0.1667, 0.4111], ["Ga", 0.8333, 0.5, 0.4111], ["Ga", 0.0, 0.8333, 0.4111], ["Ga", 1.0, 0.3333, 0.4111], ["N", 0.0, 0.5, 0.3982], ["N", 0.1667, 0.8333, 0.3982], ["N", 0.0, 0.0, 0.3982], ["N", 0.1667, 0.3333, 0.3982], ["N", 0.3333, 0.6667, 0.3982], ["N", 0.3333, 0.1667, 0.3982], ["N", 0.5, 0.5, 0.3982], ["N", 0.6667, 0.8333, 0.3982], ["N", 0.5, 0.0, 0.3982], ["N", 0.6667, 0.3333, 0.3982], ["N", 0.8333, 0.6667, 0.3982], ["N", 0.8333, 0.1667, 0.3982], ["Ga", 0.0, 0.5, 0.3585], ["Ga", 0.1667, 0.8333, 0.3585], ["Ga", 0.0, 0.0, 0.3585], ["Ga", 0.1667, 0.3333, 0.3585], ["Ga", 0.3333, 0.6667, 0.3585], ["Ga", 0.3333, 0.1667, 0.3585], ["Ga", 0.5, 0.5, 0.3585], ["Ga", 0.6667, 0.8333, 0.3585], ["Ga", 0.5, 0.0, 0.3585], ["Ga", 0.6667, 0.3333, 0.3585], ["Ga", 0.8333, 0.6667, 0.3585], ["Ga", 0.8333, 0.1667, 0.3585], ["N", 0.1667, 0.6667, 0.3455], ["N", 0.3333, 1.0, 0.3455], ["N", 0.1667, 0.1667, 0.3455], ["N", 0.3333, 0.5, 0.3455], ["N", 0.5, 0.8333, 0.3455], ["N", 0.5, 0.3333, 0.3455], ["N", 0.6667, 0.6667, 0.3455], ["N", 0.8333, 1.0, 0.3455], ["N", 0.6667, 0.1667, 0.3455], ["N", 0.8333, 0.5, 0.3455], ["N", 0.0, 0.8333, 0.3455], ["N", 1.0, 0.3333, 0.3455], ["H", 0.3333, 1.0, 0.3248], ["H", 0.1667, 0.1667, 0.3248], ["H", 0.3333, 0.5, 0.3248], ["H", 0.5, 0.8333, 0.3248], ["H", 0.6667, 0.6667, 0.3248], ["H", 0.6667, 0.1667, 0.3248], ["H", 0.8333, 0.5, 0.3248], ["H", 0.0, 0.8333, 0.3248], ["H", 1.0, 0.3333, 0.3248], ["Ga", 0.9966, 0.5003, 0.0007], ["Ga", 0.1706, 0.8356, 0.9986], ["Ga", 0.9965, 0.998, 0.0001], ["Ga", 0.1683, 0.3337, 0.9982], ["Ga", 0.3251, 0.6597, 0.998], ["Ga", 0.3314, 0.1612, 0.0028], ["Ga", 0.4989, 0.4999, 0.0007], ["Ga", 0.6633, 0.831, 0.9999], ["Ga", 0.5047, 0.9997, 0.0003], ["Ga", 0.6675, 0.3339, 0.0006], ["Ga", 0.8298, 0.6648, 0.0009], ["Ga", 0.8365, 0.1683, 0.9996], ["N", 0.164, 0.6676, 0.0126], ["N", 0.337, 0.9981, 0.0137], ["N", 0.1655, 0.1658, 0.0126], ["N", 0.3323, 0.4991, 0.0129], ["N", 0.494, 0.8269, 0.0122], ["N", 0.4991, 0.3308, 0.0134], ["N", 0.6644, 0.6654, 0.0137], ["N", 0.8306, 0.9981, 0.013], ["N", 0.6705, 0.1697, 0.013], ["N", 0.8298, 0.4986, 0.0143], ["N", 0.0012, 0.8322, 0.0122], ["N", 0.0035, 0.3358, 0.0127], ["Ga", 0.1667, 0.6671, 0.052], ["Ga", 0.3339, 0.9989, 0.0529], ["Ga", 0.166, 0.1673, 0.0524], ["Ga", 0.3328, 0.5001, 0.0521], ["Ga", 0.4987, 0.8315, 0.0519], ["Ga", 0.5006, 0.3337, 0.0529], ["Ga", 0.6664, 0.6666, 0.0527], ["Ga", 0.8328, 0.9997, 0.0523], ["Ga", 0.6677, 0.1675, 0.0525], ["Ga", 0.8329, 0.4998, 0.0531], ["Ga", 0.0007, 0.8331, 0.0521], ["Ga", 0.0009, 0.3339, 0.0521], ["N", 0.0, 0.5, 0.0657], ["N", 0.1667, 0.8333, 0.0657], ["N", 0.0, 0.0, 0.0657], ["N", 0.1667, 0.3333, 0.0657], ["N", 0.3333, 0.6667, 0.0657], ["N", 0.3333, 0.1667, 0.0657], ["N", 0.5, 0.5, 0.0657], ["N", 0.6667, 0.8333, 0.0657], ["N", 0.5, 0.0, 0.0657], ["N", 0.6667, 0.3333, 0.0657], ["N", 0.8333, 0.6667, 0.0657], ["N", 0.8333, 0.1667, 0.0657], ["Ga", 0.0, 0.5, 0.1054], ["Ga", 0.1667, 0.8333, 0.1054], ["Ga", 0.0, 0.0, 0.1054], ["Ga", 0.1667, 0.3333, 0.1054], ["Ga", 0.3333, 0.6667, 0.1054], ["Ga", 0.3333, 0.1667, 0.1054], ["Ga", 0.5, 0.5, 0.1054], ["Ga", 0.6667, 0.8333, 0.1054], ["Ga", 0.5, 0.0, 0.1054], ["Ga", 0.6667, 0.3333, 0.1054], ["Ga", 0.8333, 0.6667, 0.1054], ["Ga", 0.8333, 0.1667, 0.1054], ["N", 0.1667, 0.6667, 0.1184], ["N", 0.3333, 1.0, 0.1184], ["N", 0.1667, 0.1667, 0.1184], ["N", 0.3333, 0.5, 0.1184], ["N", 0.5, 0.8333, 0.1184], ["N", 0.5, 0.3333, 0.1184], ["N", 0.6667, 0.6667, 0.1184], ["N", 0.8333, 1.0, 0.1184], ["N", 0.6667, 0.1667, 0.1184], ["N", 0.8333, 0.5, 0.1184], ["N", 0.0, 0.8333, 0.1184], ["N", 1.0, 0.3333, 0.1184], ["Ga", 0.1667, 0.6667, 0.1581], ["Ga", 0.3333, 1.0, 0.1581], ["Ga", 0.1667, 0.1667, 0.1581], ["Ga", 0.3333, 0.5, 0.1581], ["Ga", 0.5, 0.8333, 0.1581], ["Ga", 0.5, 0.3333, 0.1581], ["Ga", 0.6667, 0.6667, 0.1581], ["Ga", 0.8333, 1.0, 0.1581], ["Ga", 0.6667, 0.1667, 0.1581], ["Ga", 0.8333, 0.5, 0.1581], ["Ga", 0.0, 0.8333, 0.1581], ["Ga", 1.0, 0.3333, 0.1581], ["N", 0.0, 0.5, 0.1711], ["N", 0.1667, 0.8333, 0.1711], ["N", 0.0, 0.0, 0.1711], ["N", 0.1667, 0.3333, 0.1711], ["N", 0.3333, 0.6667, 0.1711], ["N", 0.3333, 0.1667, 0.1711], ["N", 0.5, 0.5, 0.1711], ["N", 0.6667, 0.8333, 0.1711], ["N", 0.5, 0.0, 0.1711], ["N", 0.6667, 0.3333, 0.1711], ["N", 0.8333, 0.6667, 0.1711], ["N", 0.8333, 0.1667, 0.1711], ["Ga", 0.0, 0.5, 0.2108], ["Ga", 0.1667, 0.8333, 0.2108], ["Ga", 0.0, 0.0, 0.2108], ["Ga", 0.1667, 0.3333, 0.2108], ["Ga", 0.3333, 0.6667, 0.2108], ["Ga", 0.3333, 0.1667, 0.2108], ["Ga", 0.5, 0.5, 0.2108], ["Ga", 0.6667, 0.8333, 0.2108], ["Ga", 0.5, 0.0, 0.2108], ["Ga", 0.6667, 0.3333, 0.2108], ["Ga", 0.8333, 0.6667, 0.2108], ["Ga", 0.8333, 0.1667, 0.2108], ["N", 0.1667, 0.6667, 0.2237], ["N", 0.3333, 1.0, 0.2237], ["N", 0.1667, 0.1667, 0.2237], ["N", 0.3333, 0.5, 0.2237], ["N", 0.5, 0.8333, 0.2237], ["N", 0.5, 0.3333, 0.2237], ["N", 0.6667, 0.6667, 0.2237], ["N", 0.8333, 1.0, 0.2237], ["N", 0.6667, 0.1667, 0.2237], ["N", 0.8333, 0.5, 0.2237], ["N", 0.0, 0.8333, 0.2237], ["N", 1.0, 0.3333, 0.2237], ["H", 0.3333, 1.0, 0.2444], ["H", 0.1667, 0.1667, 0.2444], ["H", 0.3333, 0.5, 0.2444], ["H", 0.5, 0.8333, 0.2444], ["H", 0.6667, 0.6667, 0.2444], ["H", 0.6667, 0.1667, 0.2444], ["H", 0.8333, 0.5, 0.2444], ["H", 0.0, 0.8333, 0.2444], ["H", 1.0, 0.3333, 0.2444], ["Ge", 0.0171, 0.7909, 0.7736], ["O", 0.3332, 0.9367, 0.7417], ["O", 0.7147, 0.1847, 0.6538], ["Ge", 0.9132, 0.2323, 0.9319], ["O", 0.8399, 0.6891, 0.6048], ["O", 0.1229, 0.233, 0.6419], ["O", 0.6064, 0.5302, 0.8253], ["O", 0.6477, 0.2784, 0.6055], ["O", 0.322, 0.5034, 0.8083], ["Ti", 0.266, 0.226, 0.7284], ["O", 0.4219, 0.2732, 0.9188], ["O", 0.3831, 0.2785, 0.8121], ["Ge", 0.0258, 0.5865, 0.7983], ["Ge", 0.0226, 0.2037, 0.7872], ["Ge", 0.4803, 0.898, 0.6849], ["Ge", 0.7288, 0.9295, 0.8055], ["O", 0.1741, 0.0097, 0.9183], ["O", 0.4719, 0.0608, 0.6287], ["O", 0.5931, 0.8134, 0.7843], ["Ge", 0.6461, 0.6719, 0.8481], ["Ge", 0.7553, 0.6986, 0.7291], ["O", 0.6531, 0.3451, 0.9611], ["Ge", 0.4847, 0.2138, 0.6852], ["O", 0.5005, 0.6779, 0.8614], ["O", 0.962, 0.2582, 0.7594], ["O", 0.4207, 0.0201, 0.7957], ["O", 0.1734, 0.3039, 0.712], ["O", 0.6806, 0.051, 0.8167], ["O", 0.1194, 0.5162, 0.7191], ["O", 0.2761, 0.6247, 0.962], ["O", 0.6978, 0.626, 0.6548], ["O", 0.8757, 0.774, 0.7556], ["O", 0.9846, 0.5439, 0.6082], ["Ge", 0.2937, 0.0029, 0.9404], ["O", 0.0095, 0.9945, 0.9633], ["O", 0.3409, 0.721, 0.6044], ["O", 0.1474, 0.9635, 0.7766], ["O", 0.6041, 0.9029, 0.9152], ["O", 0.3904, 0.0179, 0.687], ["Ge", 0.6576, 0.1232, 0.6208], ["O", 0.619, 0.7319, 0.7331], ["O", 0.9222, 0.6525, 0.9167], ["O", 0.9057, 0.2513, 0.6979], ["O", 0.8676, 0.1631, 0.964], ["O", 0.8375, 0.8451, 0.9164], ["O", 0.1703, 0.0463, 0.7159], ["O", 0.3816, 0.5463, 0.6414], ["Ge", 0.5049, 0.677, 0.7615], ["O", 0.7445, 0.8306, 0.8305], ["Ge", 0.5918, 0.0396, 0.9315], ["Ge", 0.5415, 0.351, 0.8315], ["O", 0.8425, 0.5116, 0.6836], ["Ge", 0.2057, 0.4778, 0.9414], ["O", 0.213, 0.4641, 0.8635], ["O", 0.634, 0.2532, 0.7035], ["O", 0.8505, 0.7734, 0.6992], ["O", 0.1461, 0.8459, 0.605], ["O", 0.477, 0.4649, 0.9639], ["Ge", 0.0844, 0.3789, 0.6973], ["O", 0.3364, 0.2024, 0.6046], ["O", 0.7762, 0.6735, 0.8679], ["O", 0.6102, 0.9847, 0.5976], ["Ti", 0.2246, 0.6867, 0.7321], ["Ge", 0.2013, 0.416, 0.637], ["O", 0.8068, 0.633, 0.9644], ["O", 0.638, 0.2932, 0.8124], ["Ge", 0.3281, 0.0399, 0.7694], ["O", 0.502, 0.2972, 0.6544], ["O", 0.3311, 0.5451, 0.9143], ["O", 0.6083, 0.6384, 0.9131], ["Ge", 0.0062, 0.7024, 0.6189], ["Ti", 0.0105, 0.0008, 0.9284], ["Ge", 0.4889, 0.3272, 0.9516], ["Ge", 0.6628, 0.7987, 0.9299], ["O", 0.3784, 0.2015, 0.7552], ["O", 0.5581, 0.0098, 0.9654], ["O", 0.977, 0.1343, 0.9153], ["O", 0.6486, 0.0001, 0.6974], ["O", 0.4354, 0.03, 0.9197], ["O", 0.9695, 0.9992, 0.6068], ["O", 0.7435, 0.194, 0.9198], ["Ge", 0.8518, 0.6669, 0.6733], ["O", 0.9525, 0.4905, 0.9645], ["O", 0.3617, 0.7636, 0.7036], ["O", 0.0978, 0.6822, 0.7654], ["O", 0.6646, 0.8003, 0.964], ["O", 0.0422, 0.4056, 0.9237], ["O", 0.1268, 0.4558, 0.6648], ["Ge", 0.7517, 0.4252, 0.7129], ["O", 0.5433, 0.2725, 0.8622], ["O", 0.8563, 0.1829, 0.6089], ["O", 0.1601, 0.4176, 0.6031], ["O", 0.6901, 0.4596, 0.9067], ["Ge", 0.4505, 0.7176, 0.6283], ["O", 0.1783, 0.3334, 0.9609], ["Ge", 0.7779, 0.6582, 0.9034], ["O", 0.1377, 0.589, 0.8225], ["Ge", 0.3749, 0.5353, 0.8815], ["O", 0.673, 0.1737, 0.7668], ["O", 0.6742, 0.5164, 0.7261], ["O", 0.5565, 0.4764, 0.6039], ["Ge", 0.2403, 0.9377, 0.7122], ["O", 0.0496, 0.289, 0.8183], ["O", 0.897, 0.4167, 0.7927], ["Ge", 0.6721, 0.6275, 0.6205], ["Ge", 0.4749, 0.2182, 0.6227], ["O", 0.506, 0.8498, 0.6526], ["O", 0.438, 0.4223, 0.873], ["O", 0.854, 0.0348, 0.6565], ["Ge", 0.3516, 0.3841, 0.7905], ["O", 0.4006, 0.2841, 0.703], ["O", 0.9617, 0.701, 0.8046], ["O", 0.9983, 0.7454, 0.6526], ["O", 0.2129, 0.8631, 0.9622], ["Ge", 0.5283, 0.3557, 0.8915], ["Ge", 0.9574, 0.117, 0.6276], ["Ge", 0.8415, 0.314, 0.7634], ["O", 0.1925, 0.2592, 0.7727], ["Ge", 0.1791, 0.4573, 0.8297], ["O", 0.1225, 0.7642, 0.7107], ["Ge", 0.6013, 0.1324, 0.8001], ["Ge", 0.7881, 0.1194, 0.6769], ["O", 0.3477, 0.6706, 0.7544], ["Ti", 0.8372, 0.5194, 0.9446], ["O", 0.9002, 0.0256, 0.7912], ["O", 0.469, 0.5017, 0.7662], ["O", 0.8627, 0.4266, 0.7373], ["O", 0.6132, 0.7484, 0.6112], ["O", 0.3617, 0.1561, 0.9646]]}, "definitions": "The barrier for holes is the channel's valence edge less the insulator's, and that for electrons is the insulator's conduction edge less the channel's. By our own rule, the glass's valence edge passes over one filled level for every 20 anions, which in oxides usually puts it 0.2 to 0.7 eV under the highest, and with nitrogen can put it further. Its conduction edge passes over up to as many empty levels that are spread over fewer than ten atoms.", "run_times": ["r²SCAN and HSE06 on the channel's crystal (4 atoms): 11 s on 16 vCPUs (Intel Xeon).", "melt, quench and vibrations of the glass with PET-MAD, 6 runs (114 atoms): 1,868 to 2,656 s each on 4 vCPUs (AMD EPYC).", "r²SCAN relaxation of the glass in the DFT code, 6 runs (114 atoms): 169 to 753 s each on 16 vCPUs (AMD EPYC).", "levels of the glass in the DFT code, once with HSE06 and twice with dielectric-dependent PBE0, 6 runs (114 atoms): 479 to 889 s each on 16 vCPUs (AMD EPYC, Intel Xeon).", "melt and quench of the insulator on the channel with PET-MAD, 10 runs (297 atoms): 1,477 to 2,545 s each on 16 vCPUs (AMD EPYC).", "r²SCAN relaxation of the stack in the DFT code, 10 runs (387 atoms): 447 to 1,487 s each on 16 vCPUs (Intel Xeon)."]}